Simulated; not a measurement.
{"formula": "Ag2CuS2", "space_group": "Immm", "property": "electric field gradients and quadrupole couplings", "method": {"name": "r²SCAN", "program": "dft", "known_error": "In our tests on 74 crystals, 83 quadrupole couplings of various elements lay typically 10% from the measured ones, and within 25% four times in five, though small ones can be far off."}, "notes": ["The gradients are for atoms at rest. Vzz is the tensor's principal value of largest size. A coupling is the size of eQVzz/h, for the isotope's tabulated quadrupole moment Q (Stone, IAEA, INDC(NDS)-0833, 2021)."], "caution": "Some of these results are doubtful; see the notes after them.", "structure": {"cell": {"a": 3.389, "b": 4.446, "c": 13.207}, "sites": [["Ag", "4i", 0, 0, 0.2979], ["Cu", "2a", 0, 0, 0], ["S", "4j", 0.5, 0, 0.1155]], "relaxed_in": "r²SCAN", "starting_structure": "a calculated one from the Alexandria database"}, "values": {"sites": {"Ag": {"Vzz_1e21_V_per_m2": -11.1, "asymmetry": 0.83}, "Cu": {"Vzz_1e21_V_per_m2": 1.9, "asymmetry": 0.39, "Vzz_axis": "along b", "isotope": "63Cu", "quadrupole_coupling_size_MHz": 10.1, "highest_NQR_line_MHz": 5.17}, "S": {"Vzz_1e21_V_per_m2": -4.56, "asymmetry": 0.84, "isotope": "33S", "quadrupole_coupling_size_MHz": 7.65, "highest_NQR_line_MHz": 4.25}}}, "ground_state": {"method": "r²SCAN", "program": "dft", "energy_above_hull_meV_per_atom": 81, "magnetic_order": "none"}, "notes_on_the_results": {"notes": ["By Löwdin's projections, Cu's d orbitals hold 9.61 electrons, and dxy + dx²−y² − (dxz + dyz)/2 − dz² is −0.28, with z along the axis of Vzz. These counts move charge from anions to cations, so they compare only between sites with like neighbours, and to about 0.03 electron. A positive imbalance makes Vzz more positive, but uneven p orbitals, which aren't counted, often outweigh it.", "At Ag and S, a coarser mesh of k-points may change the gradient by up to a quarter, or by 0.04 × 10²¹ V/m² where it is small.", "Where the asymmetry is near 1, Vzz's sign and axis say little."]}, "run_times": {"this_property": ["r²SCAN single point with electric field gradients (5 atoms, 3,840 k-points): 24 s on 16 vCPUs (Intel Xeon).", "r²SCAN single point with electric field gradients (5 atoms, 1,875 k-points): 27 s on 4 vCPUs (AMD EPYC).", "r²SCAN single point (5 atoms, 972 k-points): 23 s on 4 vCPUs (Intel Xeon).", "Together these used 9.7 vCPU-minutes."]}}